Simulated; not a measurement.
{"what": "the O 1s and Zn 2p XPS lines at a defect", "defect": "interstitial H", "place": "6.0 Å into the amorphous InGaZnO₄ from interface 2, amorphous InGaZnO₄ over amorphous SiO₂", "stack": "amorphous SiO₂ on amorphous InGaZnO₄", "series": ["XPS lines: interstitial H in a stack of amorphous SiO₂ on amorphous InGaZnO₄, by its depth at interface 1, amorphous InGaZnO₄ under amorphous SiO₂"], "model": "The clean cell has 245 atoms and is 11.0 × 11.0 Å in the plane. It repeats 14 Å of amorphous InGaZnO₄ and 12 Å of amorphous SiO₂, with no vacuum. The periodic stack has 14 Å of amorphous InGaZnO₄ and 12 Å of amorphous SiO₂, with two abrupt interfaces and no hydrogen. Both glasses were melted and quenched together, with walls to keep their cations from mixing, on the learned potential NEP89, and then annealed on the learned potential PET-MAD, while a restraint kept the layers from polarising along the normal. This one was chosen from 8 that r²SCAN relaxed, by their energies, gaps, built-in fields and odd coordinations. r²SCAN aged it by keeping whichever of 644 local disturbances lowered it, and relaxed its atoms and its period at a fixed area. The disorder of so small a cell leaves a built-in field of about 0.6 V/nm in the amorphous SiO₂, in r²SCAN. It is one model of many possible local structures.", "method": "XPS binding energies by ΔSCF in VASP 6.6.1, with plane waves to 420 eV and PAW potentials, in the screened hybrid HSE06, the meta-GGA r²SCAN and the GGA PBEsol, each self-consistent. A binding energy is the total energy with one core electron taken from one atom, less the ground state's, with the atoms held. The valence electrons relax about the hole. The hole is spherical and has no spin, and the other core electrons are frozen, so there are no multiplets, spin–orbit splittings, satellites or widths. The structures were relaxed beforehand in our DFT code's HSE06. The runs have the one k-point (¼, ¼, ¼). The electron leaves the cell, and the hole's periodic images are removed by this study's own solution of Komsa and Pasquarello's model, with the layers' calculated optical permittivities. That leaves a lone hole at its nearest interface, with the thick layer on each side going on for ever, and with any layer of under 8.5 Å between them as it is. No layer has free carriers. The defect has the lowest form that a search found near its site, from starts that were built by rule or proposed by learned potentials. It's named as it was built, and its bonds show what it became. Only a few of the added and near atoms have a hole. Most near ones were picked for a bond to an added atom or for the largest change of their potential in our DFT code, so they aren't typical. Each charge has the spin that a search for lower electronic states found in our DFT code, and keeps it with the hole. Of the charges that stayed at the defect, those given are up to three that HSE06 has lowest as the Fermi level crosses the upper half of the gap of amorphous InGaZnO₄, with the one at its top, and the neutral one of a bare O vacancy. None under −4 was tried, and those over +4 only for some impurities and added protons. The defect's own images are removed by that model too, with static permittivities, and its cell is lined up with the clean stack at the far atoms. The PAW files are Ga_d, H, In_d, O, Si_GW and Zn. VASP's warning from BRMIX comes once, as a charged cell's run starts from neutral atoms' densities, and is harmless there. Where mixing didn't settle, a run went on by direct minimisation, and any error from FEXCP is that first try's.", "known_errors": "Against measurements, this study's HSE06 values (r²SCAN's at metals) were off on average by 0.32 eV (28.4%) in 55 shifts of atoms at interfaces or defects (with the right sign in 50 of the 51 of 0.3 eV or more), 0.33 eV (12.1%) in 16 shifts between layers (with the right sign in 16 of the 16 of 0.3 eV or more) and 0.42 eV (42% of a typical shift of 1 eV) in 38 lines counted from another element's or from a metal's Fermi level. Our marks are 25% with nine right signs in ten for each of the first two groups, and 0.5 eV for the third. By those, the first misses. Without GeO₂'s values, whose miss led us to change Ge's PAW file, the first group was 0.29 eV (26.6%) off, and the first misses. 49 more measured values have no calculated one. A measured peak's assignment to a bonding is itself often inferred, and some were measured on another shell, as Ga's and Ge's 3d. Of the shifts in the first two groups, O's 12 were 0.50 eV (32.1%) off. As a test of the frozen core, HSE06's shifts between gas molecules were set against all-electron ΔSCF in PySCF: O 1s was, on average over 15 shifts, 0.02 eV (1%) off; Zn 2p was, on average over 2 shifts, 0.07 eV (5%) too small. In r²SCAN, a cell of twice the area moved six shifts in three clean stacks by up to 0.04 eV (4% of a shift of 1 eV), and a 4 × 4 mesh of k-points by up to 0.01. A shift between two layers includes this model's interface dipole. Its error can only be judged from the band offsets, which have the functional's own error too. In our DFT code's HSE06 its barrier for holes from amorphous InGaZnO₄ into amorphous SiO₂, as a mean over its interfaces, is 0.81 eV (51%) under one laboratory's measurement. Over this study's defects the size checks average 0.02, 0.03 and 0.07 eV at charges 0, ±1 and ±2 (about 9, 3 and 6% of the initial-state changes), though far-reaching forms have none. At ±3 and ±4, where few have one, the correction for the defect's images averages 0.4 eV (25%). No higher charge has one, so those are the least sure. ", "conventions": "A shift is positive where the binding energy is higher, and counts from a layer's mean line in the clean stack: O 1s and Zn 2p from that of the amorphous InGaZnO₄. A mean line is that of the layer's regular inner atoms, with their mean initial state and the mean screening of up to three of them. A shift's initial-state part is that of the core's Kohn–Sham level in the ground state, and its final-state part is the rest, which comes from how the hole is screened. Each binding energy is calculated as a difference from the same line in a gas, and put on an absolute scale by the measured O 1s at 539.9 eV in H₂O (as given in Huang, J. Chem. Theory Comput., 20, 7990, 2024) and Zn 2p₃/₂ at 1029.1 eV in Zn (as given in J. Chem. Phys., 68, 696, 1978). A shift uses no measured value. The valence edge of amorphous InGaZnO₄ is its bulk's, at the layer's middle in the clean stack, in each functional's own bands, and a crystal's includes spin–orbit coupling. Its distance from this cell's last filled level is our DFT code's, with r²SCAN's for PBEsol. A measurement from the Fermi level is higher by that level's height over the edge. An IAO charge is an atom's charge in our DFT code's intrinsic atomic orbitals, in HSE06, without the hole. Atoms keep their numbers in the clean stack. A depth counts from the plane that divides two layers, which an interface's own atoms can lie on either side of. Interface 1 is amorphous InGaZnO₄ under amorphous SiO₂. Interface 2 is amorphous InGaZnO₄ over amorphous SiO₂. Added atoms follow the last. A change is an atom's binding energy with the defect, less its own in the clean stack. Places in Å count from the defect's centre, with z across the layers. A size check is what a cell of twice the area, relaxed again, would add to a line's initial-state part, going by the potential at that atom in our DFT code's HSE06. The values don't include it.", "mean_lines_of_the_clean_stack": [{"line": "Zn 2p", "layer": "amorphous InGaZnO₄", "inner_atoms": 12, "of_which_a_hole_counts_in_the_mean": 3, "shift_eV": "the zero", "Zn 2p₃/₂ binding energy from the valence edge of amorphous InGaZnO₄, eV": {"HSE06": 1019.2, "r²SCAN": 1019.91, "PBEsol": 1020.07}, "standard_deviation_of_their_initial_state_shifts_in_PBEsol_eV": 0.22, "slope_of_the_layer's_initial_state_shifts_along_z_in_PBEsol_eV_per_nm": -0.1, "part of the line that is screening by the other layers, in the continuum model, eV": 0.05}, {"line": "O 1s", "layer": "amorphous InGaZnO₄", "inner_atoms": 48, "of_which_a_hole_counts_in_the_mean": 3, "shift_eV": "the zero", "O 1s binding energy from the valence edge of amorphous InGaZnO₄, eV": {"HSE06": 527.8, "r²SCAN": 528.65, "PBEsol": 529.04}, "standard_deviation_of_their_initial_state_shifts_in_PBEsol_eV": 0.29, "slope_of_the_layer's_initial_state_shifts_along_z_in_PBEsol_eV_per_nm": -0.1, "part of the line that is screening by the other layers, in the continuum model, eV": 0.04}, {"line": "O 1s", "layer": "amorphous SiO₂", "inner_atoms": 37, "of_which_a_hole_counts_in_the_mean": 3, "shift_eV": {"HSE06": 1.6, "r²SCAN": 1.64, "PBEsol": 1.53}, "O 1s binding energy from the valence edge of amorphous InGaZnO₄, eV": {"HSE06": 529.41, "r²SCAN": 530.29, "PBEsol": 530.57}, "standard_deviation_of_their_initial_state_shifts_in_PBEsol_eV": 0.22, "slope_of_the_layer's_initial_state_shifts_along_z_in_PBEsol_eV_per_nm": 0.53, "part of the line that is screening by the other layers, in the continuum model, eV": -0.09}], "the_same_atoms_in_the_clean_stack": [{"atom": "O225", "place": "5.3 Å into the amorphous InGaZnO₄ from interface 2", "bonds_angstrom": {"Zn47": 1.974, "Zn45": 2.05, "In35": 2.135, "In27": 2.485}, "iao_charge": -1.12, "O 1s shift, eV": {"HSE06": -0.69, "r²SCAN": -0.65, "PBEsol": -0.61}, "parts_of_PBEsol's_shift_eV": {"initial_state": -0.41, "final_state": -0.2}}, {"atom": "Zn47", "place": "3.9 Å into the amorphous InGaZnO₄ from interface 2", "bonds_angstrom": {"O98": 1.916, "O232": 1.955, "O225": 1.974, "O187": 1.996}, "iao_charge": 1.5, "Zn 2p shift, eV": {"HSE06": -0.2, "r²SCAN": -0.21, "PBEsol": -0.17}, "parts_of_PBEsol's_shift_eV": {"initial_state": -0.08, "final_state": -0.09}}], "with_the_defect": [{"charge": "+1", "net_spin_moment_mu_B": 0, "Fermi levels at which our DFT code's HSE06 has it lowest of the charges that stayed at the defect, in eV over the valence edge of amorphous InGaZnO₄ where that layer comes nearest, in a gap of 2.62 eV": [0.0, 2.62], "place": "6.0 Å into the amorphous InGaZnO₄ from interface 2", "new_bonds_angstrom": {"Zn45–O140": 2.14, "O225–H246": 0.97}, "broken_bonds_angstrom": {"In27–O225": 3.18}, "atoms_with_a_hole": [{"atom": "O225", "which": "bonded to the added H", "place": "5.2 Å into the amorphous InGaZnO₄ from interface 2", "bonds_angstrom": {"H246": 0.97, "Zn47": 2.054, "Zn45": 2.154, "In35": 2.299}, "iao_charge": -0.98, "O 1s shift, eV": {"HSE06": 1.54, "r²SCAN": 1.53, "PBEsol": 1.33}, "parts_of_PBEsol's_shift_eV": {"initial_state": 0.74, "final_state": 0.59}, "change_eV": {"HSE06": 2.23, "r²SCAN": 2.19, "PBEsol": 1.94}, "parts_of_PBEsol's_change_eV": {"initial_state": 1.15, "final_state": 0.79}, "size_check_eV": 0.02}, {"atom": "Zn47", "which": "2.4 Å from the defect's centre", "place": "3.8 Å into the amorphous InGaZnO₄ from interface 2", "bonds_angstrom": {"O98": 1.899, "O232": 1.939, "O187": 1.969, "O225": 2.054}, "iao_charge": 1.5, "Zn 2p shift, eV": {"HSE06": 0.42, "r²SCAN": 0.37, "PBEsol": 0.36}, "parts_of_PBEsol's_shift_eV": {"initial_state": 0.39, "final_state": -0.03}, "change_eV": {"HSE06": 0.62, "r²SCAN": 0.58, "PBEsol": 0.53}, "parts_of_PBEsol's_change_eV": {"initial_state": 0.47, "final_state": 0.06}, "size_check_eV": 0.04}], "near_atoms_angstrom": {"H246": [0.0, 0.0, 0.0], "O225": [-0.52, -0.14, -0.81], "O231": [1.52, -0.23, 1.18], "Zn45": [-1.74, -1.7, 0.03], "Zn47": [0.96, -0.4, -2.21], "In27": [1.66, 1.76, 0.51], "O121": [-0.35, 2.08, 1.59], "Ga16": [0.94, -1.86, 1.86], "O232": [1.99, 1.13, -1.62], "O237": [-2.29, -0.58, 1.58], "Ga4": [-2.03, 1.24, 1.65], "In35": [-1.55, 1.49, -2.06], "O62": [-0.36, -2.81, 1.0], "O74": [-2.22, 2.09, -0.13], "O106": [-1.43, -2.61, -1.77], "O187": [-0.47, 0.09, -3.48], "Zn60": [0.31, -3.31, -1.21]}, "PBEsol's initial-state changes of the near atoms' lines, with no hole, eV": {"O225 1s": 1.15, "O231 1s": 0.44, "Zn45 2p": 0.24, "Zn47 2p": 0.47, "In27 3d": 0.34, "O121 1s": 0.36, "Ga16 2p": 0.32, "O232 1s": 0.46, "O237 1s": 0.15, "Ga4 2p": 0.28, "In35 3d": 0.46, "O62 1s": 0.16, "O74 1s": 0.31, "O106 1s": 0.15, "O187 1s": 0.38, "Zn60 2p": 0.2}}], "agreement_of_the_functionals_on_the_changes": {"margin": 0.1, "all methods": {"on_each_atom's_sign": {"agree": 2, "disagree": 0}, "on_each_pair's_order": {"agree": 1, "disagree": 0}}, "r²SCAN against HSE06": {"on_each_atom's_sign": {"agree": 2, "disagree": 0}, "on_each_pair's_order": {"agree": 1, "disagree": 0}, "mean_difference": -0.04, "mean_absolute_difference_as_percent_of_the_mean_size": 2.8, "mean_absolute_difference_in_changes_between_atoms_as_percent_of_their_mean_size": 0.0}, "PBEsol against HSE06": {"on_each_atom's_sign": {"agree": 2, "disagree": 0}, "on_each_pair's_order": {"agree": 1, "disagree": 0}, "mean_difference": -0.19, "mean_absolute_difference_as_percent_of_the_mean_size": 13.3, "mean_absolute_difference_in_changes_between_atoms_as_percent_of_their_mean_size": 12.4}}, "median minutes for one hole on 32 CPUs, with each functional starting from the last one's orbitals": {"PBEsol": 7.0, "r²SCAN": 7.2, "HSE06": 65.3}, "run_times": ["single points of the ground state in VASP, in PBEsol, then r²SCAN, then HSE06, 2 runs (245 to 246 atoms): 4,713 to 7,204 s each on 32 vCPUs (AMD EPYC, Intel Xeon).", "single points with a core hole in VASP, in PBEsol, then r²SCAN, then HSE06, 13 runs (245 to 246 atoms): 2,854 to 8,041 s each on 32 vCPUs (AMD EPYC, Intel Xeon)."]}